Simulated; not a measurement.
{"formula": "AmVO4", "space_group": "Fddd", "property": "magnetic ordering temperature, exchange couplings and magnons", "method": {"name": "r²SCAN fit to collinear orders' energies, with a classical Monte Carlo", "program": "The DFT code and UppASD 6.0.2", "known_error": "Our tests had too few crystals with such spins to give its error."}, "notes": ["The couplings are from the energies of collinear orders, with the relaxed crystal held. 14 runs were made, in cells of up to 24 atoms. The k-meshes have 48 to 96 points.", "The Curie–Weiss temperature is much rougher than an ordering temperature, and can have the wrong sign where couplings compete.", "With the same couplings, quantum spins S would have mean-field and Curie–Weiss temperatures (S + 1)/S times as large as these classical ones.", "The remaining notes are on the crystal's structure and ground state.", "Nearly all the compounds of Am from which the hull is built are copies of like elements' compounds, so a missing competing phase is likelier than usual.", "A partly filled 5f shell has several states in r²SCAN, and a calculation can end in one that is up to 0.1 eV per atom above the lowest, with another gap and another ranking of the magnetic orders. In our tests against measurement, r²SCAN bound trivalent americium too weakly, by about 0.8 eV for each Am atom, and tetravalent by 0.4. So it can make americium divalent where it really isn't.", "The ground state's moments on americium are the spins alone, without the orbital moments that spin–orbit coupling brings. In trivalent americium, the usual kind, the orbital moment cancels the spin, so americium may really have no moment.", "r²SCAN puts the filled 5f levels of americium too high and the empty ones too low, so the real gap may be much wider than r²SCAN's, as it was by 1.5 to 2 eV in our tests of three dioxides.", "With spin–orbit coupling a gap in r²SCAN is usually too narrow, so it needn't be nearer the real one than the gap without.", "r²SCAN can choose the wrong magnetic order, or give one to a crystal that really has none."], "caution": "Some of these results are doubtful; see the notes after them.", "values": {"neel_temperature_K": null}, "structure": {"origin_choice": 2, "cell": {"a": 6.418, "b": 10.212, "c": 10.437}, "sites": [["Am", "8a", 0.125, 0.125, 0.125], ["V", "8b", 0.125, 0.125, 0.625], ["O", "32h", 0.0446, 0.2825, 0.9637]], "relaxed_in": "r²SCAN", "starting_structure": "a guess, made by putting other elements into another crystal's structure, with its cell estimated from like compounds, by learned potentials and a fit to DFT's volumes"}, "ground_state": {"method": "r²SCAN", "program": "dft", "energy_above_hull_meV_per_atom": 0, "magnetic_order": "antiferromagnetic"}, "notes_on_the_results": {"notes": ["The fit is too poor for any of the figures below to be given as a value. Such a misfit comes from couplings of more than two spins, from orbitals that are filled differently in different orders, or from longer couplings than could be fitted.", "They are fitted to E = −Σ J e·e over pairs of unit vectors, so a positive J favours parallel spins. There are 6 couplings, out to 7.3 Å, which take in those of longer bonds. Of the couplings, 5 are too small to tell from none, and taken as none. The fit misses the energies by 2.2 meV per spin, where those energies span 13 meV per spin. The spins are Am 6.0 μB, by the orders' net moments. Spin–orbit coupling is left out, and the functional describes the f moments of Am badly, so what follows may be far from the truth.", "The chief couplings in meV, each with the first atom's number of such neighbours and how their spins lie: Am–Am −2.78 (4 at 3.99 Å, opposed).", "All of one atom's couplings add up to: Am +11.1 meV. In such a sum each counts as positive where it favours this order. In the model, parallel spins lie 11 meV per spin above this order, with the structure held.", "In the model this order is stable against every small turn, so no spiral, canting or other order lies lower.", "In a classical Monte Carlo (UppASD) it orders at 27 K, against 43 K in mean field. The Curie–Weiss temperature is −43 K for these classical spins.", "Magnons, by UppASD's linear spin-wave theory without anisotropy: their band is 3.7 meV wide, and long waves travel at 1.5 km/s in the fastest direction and 0.90 in the slowest."]}, "run_times": {"this_property": ["r²SCAN single point, 8 runs (spin-polarised): from 61 s (12 atoms, 96 k-points) to 7.6 min (24 atoms, 48 k-points) on 4 vCPUs (Intel Xeon), summing to 30 min.", "r²SCAN single point, 6 runs (24 atoms, spin-polarised): from 22 s (48 k-points) to 85 s (60 k-points) on 16 vCPUs, summing to 5.2 min.", "UppASD, classical Heisenberg Monte Carlo temperature scan with the model's ground state and spin waves (2 spins and 4 couplings per cell, supercells of some thousands of spins): 24 s on 16 vCPUs (AMD EPYC).", "Together these used 3.5 vCPU-hours."]}}